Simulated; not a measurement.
{"step": "Pt(MeCp)(CH3)3* → Pt(CH3)3* + (MeCp)*", "abbreviations": {"MeCp": "methylcyclopentadienyl, C6H7"}, "face": "Pt(111)", "about": "Part of a network of reactions for the thermal atomic layer deposition of Pt on itself. The slab was cut from the crystal at rev-vdW-DF2's lattice (a = 3.954 Å), and is 6.8 Å thick, with its lowest 50% of atoms held. In rev-vdW-DF2's tests of this slab with Cl, CO and an adatom, a finer k-mesh than the energies' moved an energy of adsorption by up to 0.02 eV (1.5%), a wider cell (where the site was the same) by 0.03 eV (1.7%), and more held layers by 0.04 eV (2.7%), where the percentages are of those energies' mean size.", "method": "Plane-wave PAW DFT in our DFT code. rev-vdW-DF2 made the structures and vibrations, from starts that learned potentials proposed, and r²SCAN+rVV10, optB88-vdW and RPBE are single points on those structures. optB88-vdW is close kin to rev-vdW-DF2, so their agreement shows little, and RPBE has no dispersion, so it binds large fragments too weakly. A star marks what is adsorbed. Each fragment is alone in its cell on a clean face, where a film that grows is crowded and rough. Energies are electronic, with no zero-point energy unless they say so. The slab is Pt100, with its lowest 50 atoms held, in a cell of 1.69 nm² by 27.5 Å, with a dipole correction. Its k-mesh is 2×2 shifted for structures and 2×2 shifted for energies, which are extrapolated from a Gaussian smearing of 0.2 eV. Each energy had a search for lower electronic states. rev-vdW-DF2's also tested for a magnet, and the other methods have spin only where it found one. Wavenumbers are with the slab held still, so by the reduced mass the stretch of a bond to one of its atoms is too low, by up to about half where that atom is much the lighter. Reactants and products are each at their lowest found, and apart, from runs that aren't among those timed here. For a metal complex that any cycle doses, a whole silane, H2, O2, O3 and N2O, that is only among the forms in which it lands from the gas. Free molecules and solids were relaxed in rev-vdW-DF2 too, in cells and meshes of their own, and each method has one cutoff for them and the slab. Atoms count as bonded within 1.22 times the sum of their covalent radii plus 0.1 Å, and hollows of different stacking aren't told apart.", "search": "The learned potential PET-MAD began 32 scans, and refined the lowest, which it also tried at 24 other places. Another learned potential climbed from 32 copies of the lowest tops. DFT tried 2 of the lowest paths, and a lower one may exist. Moves between sites and conformers are taken to be faster than the step. One calculator jumped between all these structures, which is the likely cause of any warning on its trajectory's energy.", "known_errors": ["Against 15 barriers of small molecules on Ru, Rh, Ir and NiAl, derived from measurements (three are those of functionals that match molecular beams, one of them RPBE), the mean absolute error was 0.41 eV (46% of the mean size) in rev-vdW-DF2, 0.50 (55%) in r²SCAN+rVV10, 0.35 (39%) in optB88-vdW and 0.16 (18%) in RPBE. On average rev-vdW-DF2 put the 7 from the gas 0.56 eV (77%) too low, the 5 splittings on the surface 0.29 eV (31%) too low and the 3 recombinations 0.28 eV (22%) too high. In rev-vdW-DF2, 29 differences between them of over 0.2 eV (0.87 on average) were 58% off, and 86% had the right sign. So rev-vdW-DF2 missed our pass mark (0.2 eV and 25%, with differences under 50% off and 85% right in sign). RPBE met it. Trends between faces are barely tested. No measured case had a halogen, a precursor or a large ligand, or was on Mo or a silicide.", "In all 26 whole reactions that were checked against tabulated enthalpies (of metal halides, carbonyls and RuO₄), all four methods put the way from the gaseous precursor to the film too far uphill, by a mean 1.6 to 1.9 eV a molecule (47% to 57% of the mean size). Their spread doesn't show this error, and how it's shared among the steps is unknown.", "A random 162 steps were searched again on PET-MAD alone, about three times as hard and from another seed. In rev-vdW-DF2 its top was over 0.1 eV lower (about 14% of a typical barrier) in 24, and that much higher in 11. Only 10 of the lower ones were converged saddles that lead to the products, and those were at most 0.5 eV lower.", "As a test of the program alone, VASP made r²SCAN+rVV10 single points on the same structures for 1099 steps of smaller fragments without spin. Its barriers differed from our DFT code's by a mean 0.004 eV (0.6% of their mean size), and by at most 0.03."], "outcome": "The top is a saddle that was converged on DFT's forces, with a negative curvature along its mode. DFT relaxations from its two sides gave the structures before and after it. Those could stop at 0.05 eV/Å, so either may be a shelf and no true minimum.", "top_above_the_reactants_eV": {"rev-vdW-DF2": 0.48, "r²SCAN+rVV10": 0.44, "optB88-vdW": 0.44, "RPBE": 0.64, "range": "0.20 eV, 40% of their mean size (0.04 eV without RPBE)"}, "top_above_the_free_molecule_eV": {"rev-vdW-DF2": -0.98, "r²SCAN+rVV10": -1.43, "optB88-vdW": -1.05, "RPBE": 0.9, "range": "2.33 eV, 214% of their mean size (0.45 eV without RPBE)", "signs": "differ, but only by RPBE's"}, "reaction_energy_eV": {"rev-vdW-DF2": -2.26, "r²SCAN+rVV10": -2.55, "optB88-vdW": -2.19, "RPBE": -1.66, "range": "0.89 eV, 41% of their mean size (0.36 eV without RPBE)", "signs": "agree"}, "rates": {"about": "By transition-state theory, at kT/h over the highest in free energy of the top and the two sides, with no tunnelling, diffusion or count of equivalent paths. Where two fragments meet, a constant is per site, and is to be multiplied by both coverages. The adsorbate's atoms vibrate harmonically on a rigid slab, with imaginary modes and those under 50 cm⁻¹ raised to that, which understates the entropy of what is loosely bound.", "°C": [200, 300, 400], "forward": {"rev-vdW-DF2_zero_point_change_to_the_top_eV": -0.05, "rev-vdW-DF2_prefactor_over_the_top_at_300_°C_per_s": "5.0e+12", "log10_rate_constant_per_s": {"rev-vdW-DF2": [8.1, 8.9, 9.5], "r²SCAN+rVV10": [8.6, 9.3, 9.8], "optB88-vdW": [8.6, 9.3, 9.8], "RPBE": [6.4, 7.5, 8.3], "range": [2.2, 1.8, 1.5], "range_without_RPBE": [0.5, 0.4, 0.3]}}, "backward": {"rev-vdW-DF2_zero_point_change_to_the_top_eV": -0.08, "rev-vdW-DF2_prefactor_over_the_top_at_300_°C_per_s": "8.9e+12", "log10_rate_constant_per_s": {"rev-vdW-DF2": [-15.4, -10.5, -7.0], "r²SCAN+rVV10": [-18.1, -12.7, -8.8], "optB88-vdW": [-14.2, -9.5, -6.1], "RPBE": [-10.7, -6.6, -3.7], "range": [7.4, 6.1, 5.1], "range_without_RPBE": [3.9, 3.2, 2.7]}}, "from_the_gas": {"about": "Of an ideal gas that is trapped at every collision, and then either leaves or takes this step, on 15 sites a nm².", "collisions_per_site_and_s_at_10_Pa": [4500.0, 4100.0, 3800.0], "log10_chance_per_collision": {"rev-vdW-DF2": [0.0, 0.0, 0.0], "r²SCAN+rVV10": [0.0, 0.0, 0.0], "optB88-vdW": [0.0, 0.0, 0.0], "RPBE": [-15.3, -13.6, -12.4], "range": [15.3, 13.6, 12.4], "range_without_RPBE": [0.0, 0.0, 0.0]}}}, "in_rev-vdW-DF2": {"apart": {"Pt(MeCp)(CH3)3*": "C to 1 Pt (×3)", "Pt(CH3)3*": "Pt to 3 Pt", "(MeCp)*": "C to 1 Pt (×5)"}, "along_the_path": {"before": {"eV_against_the_top_on_the_structures_mesh": -0.49, "parting_Pt1–C19_Å": 2.27, "bonded": "C to 1 Pt (×3)"}, "top": {"eV_against_the_top_on_the_structures_mesh": 0.0, "parting_Pt1–C19_Å": 3.25, "bonded": "C to 1 Pt (×3)"}, "after": {"eV_against_the_top_on_the_structures_mesh": -2.62, "parting_Pt1–C19_Å": 6.09, "bonded": "Pt to 3 Pt; C to 1 Pt (×5)"}}, "at_the_top": {"bonds_to_the_slab_Å": {"C21–Pt(s)": [2.12], "C23–Pt(s)": [2.08], "C25–Pt(s)": [2.15]}, "own_bonds_Å": {"Pt1–C2": 2.04, "Pt1–C6": 2.04, "Pt1–C10": 2.05, "C14–C18": 1.49, "C18–C19": 1.38, "Pt1–C21": 2.45, "C19–C21": 1.46, "C21–C23": 1.52, "C23–H24": 1.15, "C18–C25": 1.47, "C23–C25": 1.51}, "bader_charge_e": 0.46, "bader_charges_e": {"Pt1": 0.43, "C2": -0.08, "C6": -0.06, "C10": -0.06, "C14": 0.02, "C18": -0.0, "C19": -0.05, "C21": -0.14, "C23": -0.08, "C25": -0.05}, "work_function_eV": {"clean": 5.94, "with_it": 4.34}, "d_band_centre_of_the_bonded_atoms_when_clean_eV": -2.17, "largest_move_of_a_slab_atom_Å": 0.18, "wavenumbers_cm-1": "78i 25 44 58 67 79 82 92 122 123 128 137 159 185 197 213 219 244 332 382 436 534 549 558 588 600 611 761 784 790 809 810 828 842 852 856 859 878 905 939 954 992 1004 1026 1150 1195 1209 1211 1216 1249 1257 1304 1353 1369 1386 1389 1399 1409 1411 1415 1418 1496 2453 2641 2870 2906 2925 2938 2952 3011 3018 3023 3025 3030 3042 3049 3052 3107", "structure_Å": "Pt1 0.00 0.00 3.69; C2 -1.82 0.18 4.58; H3 -2.55 0.28 3.77; H4 -1.78 1.10 5.18; H5 -2.06 -0.68 5.22; C6 0.84 -0.62 5.44; H7 1.62 -1.37 5.22; H8 1.28 0.29 5.87; H9 0.09 -1.05 6.12; C10 -0.43 -1.98 3.38; H11 0.42 -2.37 2.80; H12 -0.56 -2.52 4.32; H13 -1.35 -1.99 2.77; C14 3.35 3.95 3.43; H15 2.78 4.78 3.86; H16 4.02 4.35 2.64; H17 4.00 3.51 4.20; C18 2.45 2.91 2.85; C19 1.07 2.94 2.81; H20 0.44 3.77 3.13; C21 0.57 1.77 2.09; H22 -0.50 1.44 2.22; C23 1.73 0.80 1.96; H24 1.76 -0.13 2.64; C25 2.93 1.69 2.19; H26 3.86 1.23 2.54; Pt(s) 0.27 2.27 0.05; Pt(s) 1.76 -0.14 0.11; Pt(s) 3.26 2.24 0.13"}}, "notes": ["Pt(MeCp)(CH3)3* is taken as it lands from the gas, with no full bond from its Pt to the slab. A form with one may be much lower, and may be the one in which it lands on another face.", "Whatever has over nine atoms other than H is in a wider cell than the rest. Each energy is taken against its own cell's clean slab.", "In RPBE the reactant lies above the free molecule at this structure, so that method's rates here mean little."], "run_times": ["a search for a fragment's poses with the learned potential PET-MAD (126 atoms): 1,282 s on 16 vCPUs (Intel Xeon).", "a search for a step's saddles with the learned potential PET-MAD (126 atoms): 3,775 s on 16 vCPUs (Intel Xeon).", "rev-vdW-DF2 search for a saddle and its ends in our DFT code, with the learned potential PET-MAD choosing the steps (126 atoms): 3,503 s on 16 vCPUs (AMD EPYC).", "rev-vdW-DF2 relaxation of a slab in our DFT code (100 atoms): 124 s on 16 vCPUs (Intel Xeon).", "rev-vdW-DF2 single point on a slab in our DFT code, with a search for lower electronic states, 3 runs (100 to 126 atoms): 143 to 1,518 s each on 16 vCPUs (AMD EPYC, Intel Xeon).", "r²SCAN+rVV10 single point on a slab in our DFT code, with a search for lower electronic states, 2 runs (100 to 126 atoms): 306 to 504 s each on 16 vCPUs (AMD EPYC).", "optB88-vdW single point on a slab in our DFT code, with a search for lower electronic states, 2 runs (100 to 126 atoms): 60 to 186 s each on 16 vCPUs (AMD EPYC, Intel Xeon).", "RPBE single point on a slab in our DFT code, with a search for lower electronic states, 2 runs (100 to 126 atoms): 109 to 179 s each on 16 vCPUs (Intel Xeon).", "searches for saddles and their ends with a learned potential, and not DFT (126 atoms): 10 s on one shared H100.", "rev-vdW-DF2 force constants of an adsorbate by finite differences in our DFT code, 5 runs (126 atoms): 1,246 to 2,115 s each on 16 vCPUs (AMD EPYC, Intel Xeon)."]}